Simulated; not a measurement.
{"formula": "Y4Ru2Zn", "space_group": "R-3m", "property": "orbital make-up of the electronic states", "method": {"name": "r²SCAN, with Löwdin's projections of the states", "program": "our DFT code", "known_error": "In our tests on 61 crystals, our DFT code and VASP agreed within 0.05 eV on a centre and 1 point on a share nine times in ten, but another choice of orbitals often changes a share by 10 to 60% of itself, and typically moves a centre by 0.1 eV, or by 0.3 for an early metal's d and 0.7 for a metal's p."}, "notes": ["Our DFT code projects the states on free atoms' orbitals, made orthogonal by Löwdin's method, and our own script averages over energy, so counts and shares are approximate.", "A shell's centre is the mean energy of the middle 80% of its filled states, over all its element's atoms, and its marks are the means around their 10% and 90% points. Its count includes its share of the bonds, so a formally empty shell has one too.", "In our tests against measurement (in arXiv:1505.05245 and arXiv:2007.11150), r²SCAN put the d states of Zn and Cd 1.6 to 3.2 eV too high.", "Energies are from the Fermi level, and states are counted down to −12 eV, or −17 for Y 4d and Zn 3d. A shell may have gaps between its marks, so its centre is a mean and needn't be a level. Weight in a distant band can pull a mark far out, and the centre too.", "Densities of states are of both spins, and are converged to about 5%, except beside narrow peaks and in dips. Those at the Fermi level are averaged over about 0.1 eV, so beside a steep edge they take in its tail.", "The rest of the states lies in shells that aren't named, such as most elements' outer s, or in no orbital, as between the atoms. Most metals' empty p shells aren't projected on, so their neighbours' counts and shares take in part of that weight.", "The d shell of Y is wide enough to take in part of the neighbours' states, so its weight in the filled states and at the Fermi level can be too high."], "structure": {"cell": {"a": 4.858, "c": 23.412}, "sites": [["Y", "6c", 0, 0, 0.1288], ["Y", "6c", 0, 0, 0.3799], ["Ru", "6c", 0, 0, 0.2533], ["Zn", "3a", 0, 0, 0]], "relaxed_in": "r²SCAN", "starting_structure": "a calculated one from the Alexandria database"}, "values": {"filled_shells": {"Y 4d": {"electrons_per_atom": 2.1, "centre_eV": -1.77, "lower_mark_eV": -3.5, "upper_mark_eV": -0.4}, "Ru 4d": {"electrons_per_atom": 7.6, "centre_eV": -1.73, "lower_mark_eV": -2.4, "upper_mark_eV": -1.1}, "Zn 3d": {"electrons_per_atom": 9.9, "centre_eV": -7.46, "lower_mark_eV": -7.5, "upper_mark_eV": -7.4}}, "states_at_the_fermi_level_per_eV_per_atom": 0.63, "mean_states_per_eV_per_atom_in_ranges_from_the_fermi_level": {"−1.5 to 0 eV": 0.74, "−0.3 to 0 eV": 0.59, "0 to 0.3 eV": 0.71, "0 to 1.5 eV": 0.65}, "shares_at_the_fermi_level_percent": {"Y 4d": 56, "Ru 4d": 17, "the rest": 27}, "states_at_the_fermi_level_per_eV_per_atom_of_its_element": {"Y 4d": 0.63, "Ru 4d": 0.37, "Zn 3d": 0.007}}, "ground_state": {"method": "r²SCAN", "program": "our DFT code", "energy_above_hull_meV_per_atom": 55, "magnetic_order": "none"}, "notes_on_the_results": {"notes": ["Within 1.5 eV of the Fermi level the density of states, per eV and atom and averaged over about 0.1 eV, is highest (2.75) at the lower end of that range. Within 1.5 eV of the Fermi level it is lowest (0.38) at −0.45 eV."]}, "run_times": {"this_property": ["Our DFT code, r²SCAN single point with density of states (7 atoms, 9×9×9 k-mesh, 16×16×16 k-mesh for the density of states): 23 s on 16 vCPUs (AMD EPYC)."]}}